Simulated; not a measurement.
{"formula": "Pd7Pt", "space_group": "Fm-3m", "property": "band gap", "method": {"name": "HSE06, without phonons or spin–orbit coupling", "program": "dft", "known_error": "In our tests HSE06 closed several narrow gaps, of up to 0.3 eV, and an optical one of 0.75 eV. A zero can also be false where the real crystal has a lower symmetry."}, "notes": ["The remaining notes are on the crystal's structure and ground state.", "The magnetic orders were compared without spin–orbit coupling, which is strong on Pt, and can change which is lowest."], "caution": "The crystal's structure or ground state is in some doubt; see the notes after the results.", "values": {"band_gap_eV": 0.0}, "structure": {"cell": {"a": 7.833}, "sites": [["Pd", "4a", 0, 0, 0], ["Pd", "24d", 0, 0.25, 0.25], ["Pt", "4b", 0.5, 0.5, 0.5]], "relaxed_in": "r²SCAN", "starting_structure": "a calculated one from the Alexandria database"}, "ground_state": {"method": "r²SCAN", "program": "dft", "energy_above_hull_meV_per_atom": 0, "band_gap_eV": 0.0, "band_gap_with_spin_orbit_eV": 0.0, "magnetic_order": "ferromagnetic"}, "notes_on_the_results": {"notes": ["Neither spin has a gap at the Fermi level in HSE06.", "The remaining notes are on the crystal's structure and ground state.", "DFT often gives a metal weak moments that the real one lacks, so this one's may not be real."]}, "run_times": {"this_property": ["HSE06 single point with band energies (8 atoms, 5×5×5 k-mesh, bands at 7 k-points, spin-polarised): 3.4 min on 16 vCPUs (AMD EPYC).", "HSE06 single point (8 atoms, 5×5×5 k-mesh, spin-polarised): 35 s on 16 vCPUs (AMD EPYC).", "Together these used 64 vCPU-minutes."]}}